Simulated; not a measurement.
{"material": "amorphous SiO₂/largely crystalline HfO₂ with an oxide layer of 75% Dy and 25% Na", "family": "dipole layers between amorphous silica and largely crystalline hafnia", "design": {"dopant": "Na", "codopant": "Dy", "share": 75}, "added_cations_1e14_per_cm2": {"Dy": 5.44, "Na": 1.81}, "method": "Learned potentials made this structure. NEP89 quenched the two films, and PET-MAD relaxed them, and then, with every mass set to 25 u, melted the middle of the stack at 5000 K, held it at 3200 K for 4.5 ps, cooled it to 1400 K in 9 ps and then to 100 K, and relaxed it. r²SCAN in our DFT code at 500 eV (PAW, Γ point, dipole correction) then relaxed it for up to 12 steps, towards 0.12 eV/Å. Atoms tagged 0 stayed where the potentials put them, and those tagged 2 moved as one body. The undoped stacks' and crystalline oxides' values were calculated beforehand in our DFT code, with the same PAW files. A threshold shift is the vacuum step of a blank, which is the same stack with a layer of HfO₂, less this stack's. The learned potential is poor for open 4f shells, so it melted Y in place of Dy, and only the DFT relaxation tells the two apart. There Dy is trivalent, with its 4f electrons held in the core, so their levels are left out of the gap.", "check_against_measurements": "This method missed its check: for six elements, differences between mean shifts were 0.32 V off, where 0.25 was allowed and predicting no change gives 0.44. That supports a large change's direction, and not its size. The other quantities are unchecked. Measured with Dy alone, in other stacks: about −0.25 V from a 1 nm cap, of which an unknown share reached the interface (Van Elshocht et al., Journal of Vacuum Science and Technology B 27, 209, 2009). No measured shift was compared for Na.", "limits": "There is no silicon channel, gate metal or fixed charge, and the layer was put at the interface by hand. The potentials have no explicit long-range electrostatics. PET-MAD's energies favour large dipoles more than r²SCAN's do, so it probably exaggerates differences between layers. The slab's free faces can set its gap. The melt's height is fixed by an assumed volume for each oxide, which the added thickness mostly repeats.", "note": "This is one small glass. Its step scatters from glass to glass by 0.6 to 1.2 V, depending on the layer, so only the mean of many is a prediction. A state's shares are as our DFT code divides it among the atoms, and another division would give other shares.", "caution": "Some of these results are doubtful; see the notes after them.", "zero_of_the_shifts": "The blank only adds HfO₂ to HfO₂, which should shift nothing, yet its vacuum step lies 0.26 ± 0.05 V from that of the stack with no layer, for an unknown cause. So the zero of these shifts is unsure by about that much, and those from the blank were mostly more negative than the measured ones.", "threshold_shift_of_all_cells_V": {"mean": -0.84, "standard_error": 0.089, "cells": 127, "mean_from_the_stack_with_no_layer": -0.579}, "r2SCAN": {"vacuum_step_hafnia_less_silica_eV": 1.237, "slab_gap_eV": 2.773, "highest_filled_state_shares": {"O": 0.96, "Si": 0.0, "Hf": 0.04, "Dy": 0.0, "Na": 0.0}, "lowest_empty_state_shares": {"O": 0.69, "Si": 0.21, "Hf": 0.0, "Dy": 0.01, "Na": 0.09}, "threshold_shift_V": -2.855, "largest_force_left_eV_per_angstrom": 0.089, "dopants": {"Dy": {"effective_coordination_number": 5.41, "oxygen_bond_angstrom": 2.259, "share_of_its_oxygens_on_Si": 0.46, "share_of_its_oxygens_on_Hf": 0.79}, "Na": {"effective_coordination_number": 5.39, "oxygen_bond_angstrom": 2.485, "share_of_its_oxygens_on_Si": 0.75, "share_of_its_oxygens_on_Hf": 0.33}}, "Si_O_Si_bridges": 41, "oxygens_on_one_Si": 14, "O_O_bonds": 0}, "structure_from_the_learned_potentials": {"cell_angstrom": [10.5, 10.5, 29.0], "elements": "O O O O Si O Si O O O O O Si O O Si Si Si O Si Si O O O Si O Si O O Si O O O Si O O O O O Si Si O O Si O O O O O Si Si O O O O O O Si Si O Si O O O Si Si O O Si O O Si O O Hf Hf O O O O O O O O O Hf Hf O Hf O Hf Hf Hf Hf O O Hf O Hf O O O O O O O O Hf Hf O Hf Hf Hf O O O Hf O O O O O O Hf O Hf O O O O O O Hf Hf O O O Hf O O O O Hf Hf Dy Dy Dy Dy O O Na Na Dy O O O O O O Dy O O", "tags": "101100001101111010111001000011101101111100010001011101000000111001010010112112121122211212111222212212111212222211222221211211111212212111122212111111111111111111", "positions_angstrom": [[4.522, 7.545, 10.467], [8.443, 6.073, 7.8], [6.525, 6.959, 15.137], [4.699, 7.734, 13.184], [9.724, 2.888, 8.281], [2.887, 0.908, 7.985], [4.263, 3.494, 6.953], [10.034, 6.24, 5.79], [0.886, 9.266, 10.042], [8.392, 3.222, 14.668], [4.219, 4.968, 6.286], [9.942, 6.654, 10.075], [3.497, 1.83, 9.244], [3.652, 4.959, 10.644], [2.201, 4.668, 13.592], [7.697, 0.242, 5.811], [0.081, 1.004, 12.97], [8.454, 5.959, 6.166], [6.886, 1.563, 11.136], [5.184, 7.778, 14.807], [6.071, 1.706, 16.809], [3.634, 6.554, 8.148], [2.22, 6.694, 5.984], [9.246, 1.003, 12.015], [1.938, 1.7, 6.899], [7.77, 4.581, 5.576], [6.352, 8.117, 6.07], [4.83, 7.526, 5.926], [7.74, 5.349, 10.185], [5.927, 0.347, 10.656], [8.61, 3.477, 11.692], [3.028, 2.708, 6.197], [8.921, 8.833, 8.959], [9.014, 5.611, 9.232], [8.655, 2.882, 7.094], [9.092, 1.984, 9.515], [5.492, 0.375, 17.655], [7.653, 1.33, 16.652], [5.359, 9.87, 11.815], [8.482, 2.005, 11.026], [7.491, 9.409, 8.454], [9.236, 10.458, 5.367], [0.541, 7.594, 7.884], [1.34, 9.026, 11.595], [6.641, 9.567, 5.338], [3.904, 3.24, 8.546], [10.012, 4.357, 8.916], [6.755, 9.806, 9.784], [6.643, 8.289, 7.653], [3.556, 6.326, 9.825], [7.706, 4.924, 11.776], [2.935, 9.119, 11.644], [7.672, 0.173, 7.445], [0.893, 7.514, 12.141], [0.144, 10.117, 7.652], [0.609, 8.67, 5.483], [5.844, 3.1, 6.782], [0.024, 8.908, 8.732], [0.727, 7.261, 6.284], [7.322, 1.73, 5.258], [0.775, 6.335, 10.928], [5.409, 1.471, 15.353], [2.022, 6.823, 10.022], [1.306, 0.767, 5.727], [0.179, 10.134, 6.022], [4.439, 8.526, 11.807], [0.671, 2.4, 7.7], [0.849, 4.86, 11.483], [3.73, 6.478, 6.55], [7.495, 7.1, 5.524], [2.523, 2.116, 10.443], [7.357, 3.101, 6.165], [2.404, 5.189, 16.348], [5.307, 8.935, 20.0], [7.384, 7.113, 23.313], [9.765, 0.157, 19.251], [10.257, 0.543, 17.387], [8.532, 1.864, 23.741], [4.632, 6.993, 18.042], [8.858, 3.615, 21.928], [9.233, 6.304, 16.999], [10.083, 8.76, 19.823], [3.281, 5.36, 23.739], [0.884, 3.611, 21.736], [0.845, 8.863, 23.694], [3.768, 0.006, 15.934], [9.441, 2.211, 16.041], [8.533, 8.862, 23.742], [2.99, 3.514, 15.145], [6.132, 3.616, 21.729], [2.757, 7.303, 17.322], [5.706, 3.581, 19.559], [5.932, 7.022, 19.521], [7.384, 3.614, 23.315], [3.287, 8.867, 23.738], [6.091, 8.865, 23.683], [4.723, 8.866, 22.208], [1.045, 6.511, 18.263], [9.975, 8.864, 22.219], [3.286, 1.864, 23.737], [7.218, 4.904, 19.169], [3.603, 3.614, 21.92], [5.68, 3.074, 17.562], [8.977, 8.912, 15.612], [5.465, 9.256, 15.409], [3.608, 7.114, 21.928], [7.884, 10.26, 18.911], [4.723, 1.866, 22.208], [7.387, 0.112, 23.315], [0.842, 1.865, 23.696], [9.975, 1.865, 22.22], [2.137, 3.612, 23.318], [6.088, 0.313, 19.678], [10.209, 0.907, 14.546], [8.856, 7.117, 21.923], [6.087, 5.364, 23.685], [2.137, 7.114, 23.319], [6.134, 7.112, 21.727], [0.886, 7.116, 21.734], [4.832, 5.331, 20.111], [3.607, 0.116, 21.921], [0.561, 3.393, 15.503], [6.272, 4.572, 12.299], [2.141, 0.113, 23.32], [2.801, 1.73, 16.028], [9.596, 6.98, 18.92], [9.629, 3.601, 17.633], [9.926, 1.943, 20.076], [4.778, 1.806, 20.084], [0.839, 5.368, 23.687], [1.208, 7.625, 15.923], [8.529, 5.366, 23.738], [4.72, 5.363, 22.21], [2.633, 3.576, 11.862], [6.091, 1.866, 23.682], [4.799, 4.218, 15.173], [9.702, 5.366, 20.053], [8.814, 3.608, 19.487], [7.593, 7.646, 18.54], [8.86, 0.114, 21.929], [0.885, 0.113, 21.739], [6.134, 0.113, 21.728], [0.386, 5.153, 16.648], [9.971, 5.367, 22.214], [7.314, 9.357, 16.876], [0.697, 9.717, 15.83], [5.97, 3.118, 13.858], [2.095, 6.76, 14.216], [2.749, 9.32, 17.292], [4.732, 0.878, 9.712], [3.372, 9.216, 8.835], [5.792, 5.363, 16.721], [8.675, 6.923, 14.892], [0.692, 10.052, 12.595], [2.573, 9.737, 14.63], [0.037, 5.805, 14.708], [0.938, 2.333, 12.66], [7.291, 2.25, 19.65], [3.846, 7.168, 15.475], [10.189, 4.106, 13.438], [8.639, 5.785, 12.78], [3.854, 2.752, 13.158]]}, "structure_after_r2SCAN": {"cell_angstrom": [10.5, 10.5, 29.0], "elements": "O O O O Si O Si O O O O O Si O O Si Si Si O Si Si O O O Si O Si O O Si O O O Si O O O O O Si Si O O Si O O O O O Si Si O O O O O O Si Si O Si O O O Si Si O O Si O O Si O O Hf Hf O O O O O O O O O Hf Hf O Hf O Hf Hf Hf Hf O O Hf O Hf O O O O O O O O Hf Hf O Hf Hf Hf O O O Hf O O O O O O Hf O Hf O O O O O O Hf Hf O O O Hf O O O O Hf Hf Dy Dy Dy Dy O O Na Na Dy O O O O O O Dy O O", "tags": "101100001101111010111001000011101101111100010001011101000000111001010010112112121122211212111222212212111212222211222221211211111212212111122212111111111111111111", "positions_angstrom": [[4.498, 7.564, 10.471], [8.443, 6.073, 7.8], [6.436, 7.019, 15.076], [4.576, 7.773, 13.181], [9.724, 2.888, 8.281], [2.887, 0.908, 7.985], [4.263, 3.494, 6.953], [10.034, 6.24, 5.79], [0.869, 9.303, 10.032], [8.312, 3.306, 14.606], [4.219, 4.968, 6.286], [9.936, 6.7, 10.043], [3.471, 1.842, 9.252], [3.598, 4.966, 10.621], [2.08, 4.718, 13.565], [7.697, 0.242, 5.811], [0.02, 1.069, 12.951], [8.454, 5.959, 6.166], [6.854, 1.592, 11.074], [5.09, 7.846, 14.8], [5.948, 1.811, 16.741], [3.634, 6.554, 8.148], [2.22, 6.694, 5.984], [9.183, 1.037, 12.003], [1.938, 1.7, 6.899], [7.77, 4.581, 5.576], [6.352, 8.117, 6.07], [4.83, 7.526, 5.926], [7.721, 5.387, 10.15], [5.908, 0.357, 10.652], [8.556, 3.523, 11.657], [3.028, 2.708, 6.197], [8.917, 8.84, 8.95], [9.018, 5.621, 9.234], [8.655, 2.882, 7.094], [9.08, 1.999, 9.508], [5.365, 0.478, 17.567], [7.537, 1.456, 16.598], [5.363, 9.872, 11.813], [8.441, 2.046, 11.012], [7.491, 9.409, 8.454], [9.236, 10.458, 5.367], [0.541, 7.594, 7.884], [1.327, 9.094, 11.591], [6.641, 9.567, 5.338], [3.904, 3.24, 8.546], [10.012, 4.357, 8.916], [6.721, 9.821, 9.757], [6.643, 8.289, 7.653], [3.541, 6.342, 9.826], [7.65, 4.97, 11.744], [2.923, 9.203, 11.559], [7.672, 0.173, 7.445], [0.883, 7.579, 12.12], [0.144, 10.117, 7.652], [0.609, 8.67, 5.483], [5.844, 3.1, 6.782], [0.024, 8.908, 8.732], [0.727, 7.261, 6.284], [7.322, 1.73, 5.258], [0.761, 6.392, 10.916], [5.31, 1.572, 15.272], [2.015, 6.869, 10.011], [1.306, 0.767, 5.727], [0.179, 10.134, 6.022], [4.4, 8.56, 11.8], [0.671, 2.4, 7.7], [0.787, 4.915, 11.451], [3.73, 6.478, 6.55], [7.495, 7.1, 5.524], [2.469, 2.142, 10.418], [7.357, 3.101, 6.165], [2.274, 5.316, 16.295], [5.151, 9.086, 19.901], [7.158, 7.273, 23.222], [9.641, 0.314, 19.222], [10.143, 0.678, 17.35], [8.306, 2.024, 23.65], [4.506, 7.146, 17.971], [8.632, 3.775, 21.837], [9.105, 6.419, 16.93], [9.911, 8.902, 19.756], [3.055, 5.52, 23.647], [0.658, 3.771, 21.644], [0.619, 9.023, 23.602], [3.674, 0.1, 15.865], [9.341, 2.309, 16.025], [8.307, 9.022, 23.65], [2.875, 3.626, 15.15], [5.906, 3.776, 21.637], [2.624, 7.43, 17.307], [5.487, 3.725, 19.489], [5.779, 7.168, 19.465], [7.158, 3.774, 23.223], [3.061, 9.027, 23.646], [5.865, 9.025, 23.591], [4.497, 9.026, 22.117], [0.896, 6.636, 18.218], [9.749, 9.024, 22.128], [3.06, 2.024, 23.646], [7.005, 5.047, 19.047], [3.377, 3.774, 21.829], [5.524, 3.175, 17.481], [8.896, 9.04, 15.609], [5.383, 9.334, 15.368], [3.382, 7.274, 21.837], [7.757, 10.445, 18.86], [4.497, 2.026, 22.116], [7.161, 0.272, 23.223], [0.616, 2.025, 23.605], [9.749, 2.025, 22.129], [1.911, 3.772, 23.227], [5.921, 0.476, 19.612], [10.151, 0.997, 14.519], [8.63, 7.277, 21.832], [5.86, 5.525, 23.594], [1.911, 7.274, 23.227], [5.908, 7.272, 21.635], [0.66, 7.277, 21.643], [4.636, 5.49, 20.018], [3.38, 0.276, 21.83], [0.468, 3.49, 15.478], [6.198, 4.631, 12.222], [1.915, 0.273, 23.228], [2.708, 1.821, 15.991], [9.454, 7.134, 18.866], [9.464, 3.722, 17.57], [9.727, 2.117, 19.988], [4.575, 1.946, 19.98], [0.613, 5.528, 23.595], [1.09, 7.728, 15.881], [8.303, 5.526, 23.646], [4.494, 5.523, 22.119], [2.542, 3.609, 11.863], [5.865, 2.027, 23.59], [4.677, 4.366, 15.134], [9.496, 5.513, 19.964], [8.599, 3.761, 19.423], [7.459, 7.798, 18.475], [8.633, 0.274, 21.837], [0.659, 0.273, 21.647], [5.908, 0.273, 21.637], [0.247, 5.264, 16.63], [9.745, 5.527, 22.122], [7.214, 9.481, 16.874], [0.618, 9.832, 15.824], [5.875, 3.256, 13.863], [2.016, 6.823, 14.229], [2.604, 9.448, 17.227], [4.687, 0.879, 9.735], [3.309, 9.261, 8.98], [5.737, 5.471, 16.711], [8.604, 7.06, 14.866], [0.662, 10.134, 12.557], [2.489, 9.819, 14.564], [-0.057, 5.899, 14.68], [0.855, 2.401, 12.61], [7.086, 2.403, 19.614], [3.748, 7.268, 15.478], [10.107, 4.185, 13.434], [8.567, 5.848, 12.738], [3.778, 2.829, 13.139]]}, "notes_on_the_results": {"known_limit": "Where our DFT code holds a lanthanide's 4f shell in the core, it uses pslibrary's PAW files with an added f projector. That projector was set by agreement with VASP, so a repeat in VASP isn't wholly independent. "}, "run_times": ["melt and quench of 2 cells with the learned potential PET-MAD, 64 runs (162 atoms): 2,286 to 7,151 s each on 4 vCPUs (AMD EPYC, Intel Xeon).", "r²SCAN relaxation in our DFT code, 127 runs (162 atoms): 120 to 1,140 s each on 16 vCPUs (AMD EPYC, Intel Xeon).", "HSE06 single point in our DFT code, 4 runs (162 atoms): 818 to 1,476 s each on 16 vCPUs (Intel Xeon)."]}